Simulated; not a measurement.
{"defect": "a dangling bond on Si, backed by three C", "passivant": "B in place of the Si", "place": "0.7 Å into the 4H-SiC from interface 1, the Si face, (0001), of 4H-SiC under nitrided SiO₂", "stack": "nitrided SiO₂ on the polar faces of 4H-SiC", "series": ["one dangling bond's passivants (at H183, a dangling bond on Si, backed by three C) in a stack of nitrided SiO₂ on the polar faces of 4H-SiC, by the passivant"], "model": "The clean cell has 283 atoms and is 11.1 × 11.1 Å in the plane. It repeats 15 Å of 4H-SiC and 12 Å of amorphous SiO₂, with no vacuum. In the plane the 4H-SiC has r²SCAN's lattice constant (a = 3.078 Å). The film is one small, fully bonded network of about 2.3 g/cm³, which stands in for the glass. It has five N atoms near interface 1, but its band edges and permittivity are taken as the pure oxide's. Interface 1 has six Si–O and five Si–N bonds to the film, with one C adatom on three Si. Interface 2 has three C–Si and three C–O bonds to the film, with eight threefold N atoms in place of C. The cell is one of 48 networks that were annealed by switching bonds under a model of springs, with three H atoms on chosen sorts of site. The learned potential PET-MAD relaxed the lowest, and r²SCAN chose among eight for a low energy, a clean gap, a small field in the channel and a usual density. The cell was aged until 47 anneals and pushes with PET-MAD proposed nothing that r²SCAN put 0.01 eV lower. r²SCAN then relaxed its atoms and its period. A real interface has many local structures, and this is only one.", "method": "Plane-wave PAW DFT in our DFT code, with waves that fade out about a cutoff of 510 eV and end at 561, the one k-point (¼, ¼, ¼) and 0.01 eV of Gaussian smearing. The meta-GGA r²SCAN and the screened hybrid HSE06 each relaxed all the atoms, at a fixed lattice. The learned potential PET-MAD, which knows no charge, relaxed 12 starts of the bare defect and 16 with the passivant, and proposed their forms. Rough neutral single points, and then the relaxed states' orbitals, suggested which charges could be stable with the Fermi level between about -1.6 and 4.7 eV on HSE06's scale below. No charge past ±4 was tried, nor past ±2 in a cell that differs from the clean one only by an O atom or an added H. r²SCAN relaxed the likeliest forms, and any that were built by rule, with the charge +1, 0 or −1 when bare and +2, +1, 0, −1 or −2 with the passivant. HSE06 relaxed the lowest of them, and further starts. Each charge's lowest state was then solved again with a free spin and a search for lower electronic states. A charge counts only if it stays at the defect, and its periodic images are removed by this study's own solution of Komsa and Pasquarello's model for layered dielectrics. The single points are only of the charges that HSE06 holds. So small a cell can't show a shallow level. A layer's band edges are calculated apart, in the same functional on a k-mesh, and lined up by the potential at its inner atoms. They are the bulk material's, and lack a thin layer's confinement, though a monolayer's are those of the lone sheet. A crystal's have r²SCAN's shift from spin–orbit coupling, which nothing else has, and a glass's lie in the tails of its bands. No energy has vibrations or temperature.", "known_errors": "Against 10 measured activation energies of H₂'s reaction with dangling bonds and of the H's loss, with zero-point terms, HSE06 was 0.35 eV off on average (16% of their size). That missed our marks, but beat predicting no change between like cases. The others' mean misses were: HISS 0.36 eV (17%), r²SCAN 0.39 eV (18%). At the Si and Ge of a channel, its barriers counted from H₂ in the gas were on average 0.33 eV too low (21%), and its energies to free an H atom 0.48 eV too high (18%). Some of the measured barriers count from H₂ dissolved in the oxide, which could move that first error by 0.1 eV (6%) either way. Those are all in Si, SiGe, SiC or SiO₂, and no other material's, passivant's or step's energy was checked. r²SCAN's anharmonic X–H stretches were on average 2.6% from 12 measured ones, some of them on free surfaces. That failed our check, as it did no better between like cases than predicting no change. Against 10 measured levels of dangling bonds at Si and SiC under SiO₂, HSE06 was 0.58 eV off on average (28% of the gap). That failed our check, as it did no better between like cases than predicting no change. On Si its +1/0 levels were on average 0.31 eV too low (28%), and its 0/−1 levels 0.13 eV too high (12%). On SiC those of a C adatom over a second-layer C, which may not be the measured centre, were 2.01 eV too high (62%). On the hollow site, which was tried afterwards, its +1/0 level was 0.43 eV too low (13%), and its 0/−1 level 0.92 eV too high (28%). Against 46 measured levels of main-group defects in bulk crystals, placed in the middle of such stacks' channels, HSE06 gave a value for 43, and was 0.13 eV off on average (7% of the gap). That missed our marks, but beat predicting no change between like cases. Against 24 measured levels of transition metals placed likewise, HSE06 was 0.18 eV off on average (13% of the gap). That passed our check. Against 9 measured levels in insulators, which are less surely assigned, HSE06 gave a value for 7, and was 0.54 eV off on average (8% of the insulator's calculated gap), mostly too low. That missed our marks, but beat predicting no change between like cases. Against 36 measured valence offsets at insulators, HSE06 was 0.73 eV off on average (36% of their size), mostly too low. That missed our marks, but beat predicting no change between like cases. HSE06's isotropic hyperfine couplings were a median of 22% from 9 measured ones. That missed our marks, but beat predicting no change between like cases. A 4×4 k-mesh moved r²SCAN's formation energies of seven defects by up to 0.03 eV (about 1%) in a stack on Si that is 12 Å wide, and a Si vacancy's by 0.18 eV (about 5%) in one of 11 Å. The search for forms had one round unless the method says two, and it can miss a lower one, above all in a glass. After one round, a harder search put some charge over 0.1 eV lower in r²SCAN in 18 of 70 random defects, by 0.55 eV on average (19% of those formation energies) and up to 1.3. After two, a third round did so in 8 of 50 others, by 0.47 eV on average (23% of those formation energies) and up to 1.0. A state with fewer than two unpaired electrons had our DFT code's light search for lower electronic states, and its standard one lowered none of 180 such states. In 139 defects, VASP's r²SCAN levels on the same structures differed by 0.02 eV on average (0.8% of the first layer's HSE06 gap). In 73 cases drawn at random, a wider search from another seed found a passivated form over 0.1 eV lower in r²SCAN for 21, by up to 3.44 eV (74% of its binding energy). In 69 cases, VASP's r²SCAN binding energy on the same structures differed by 0.03 eV on average (0.5%).", "notes": ["With the passivant: At a level outside the gap of 4H-SiC, one of the two charges would in time give its carrier to those bands. It stays at the defect here, since this thin cell's gap is wider or its own atoms hold it."], "conventions": "Edges, levels and orbitals count from each functional's own valence edge of 4H-SiC, where that layer comes nearest to the bare defect. A built-in field makes that edge vary with depth, which moves any energy that changes the charge. A binding energy is what it takes to remove the passivant, and a reaction energy is negative where passivation gives energy off. A solid element has its r²SCAN structure, a dense k-mesh, and no spin unless it's Cr, Mn, Fe, Co or Ni. An energy at an edge or at mid-gap has the Fermi level there in 4H-SiC, and each defect in its lowest held charge. Atoms keep their numbers in the clean stack, added ones follow those, and z runs across the layers. Each near atom is at its periodic image nearest the defect, so a bond may cross the cell's edge. An IAO charge is an atom's charge in our DFT code's intrinsic atomic orbitals.", "band_edges_eV": {"HSE06": {"4H-SiC": {"valence": 0.0, "conduction": 3.13}, "amorphous SiO₂": {"valence": -2.55, "conduction": 4.92}}, "HISS": {"4H-SiC": {"valence": 0.0, "conduction": 3.67}, "amorphous SiO₂": {"valence": -2.93, "conduction": 5.61}}, "TASK": {"4H-SiC": {"valence": 0.0, "conduction": 2.96}, "amorphous SiO₂": {"valence": -2.38, "conduction": 6.11}}, "r²SCAN": {"4H-SiC": {"valence": 0.0, "conduction": 2.6}, "amorphous SiO₂": {"valence": -2.12, "conduction": 4.25}}, "G₀W₀ from HSE06, in the bulk crystal, on HSE06's scale, with no like correction to the defect's levels": {"known_error": "G₀W₀'s edges aren't shown to be better than the hybrids'. It has no vertex terms or vibrations, its gap of Si is 1.41 eV, or 26% over the 1.12 measured at room temperature, and a start from r²SCAN made seven crystals' gaps 6 to 15% narrower.", "4H-SiC": {"valence": -0.68, "conduction": 3.01}}}, "reaction_energy_at_mid-gap_eV": {"exchanging atoms with α-rhombohedral B and Si": {"HSE06": -0.41, "HISS": -0.27, "r²SCAN": -0.34}}, "effect on the gap of 4H-SiC": {"bare, it has a deep level in the gap; with the passivant, it is neutral across the gap": ["HSE06", "HISS", "TASK", "r²SCAN"]}, "lowest_held_charges_as_the_Fermi_level_rises_through_that_gap": {"bare": {"HSE06": ["+1", "0", "−1"], "HISS": ["+1", "0", "−1"], "TASK": ["+1", "0", "−1"], "r²SCAN": ["+1", "0", "−1"]}, "passivated": {"HSE06": ["0"], "HISS": ["0"], "TASK": ["0"], "r²SCAN": ["0"]}}, "charge_transition_levels_eV": {"bare": {"+1/0": {"HSE06": 1.54, "HISS": 1.82, "TASK": 1.16, "r²SCAN": 1.07}, "0/−1": {"HSE06": 2.83, "HISS": 3.31, "TASK": 2.61, "r²SCAN": 2.44}}, "passivated": {"0/−1": {"HSE06": 3.25, "HISS": 3.71, "TASK": 3.05, "r²SCAN": 2.78}, "−1/−2": {"HSE06": 3.83, "HISS": 4.35, "TASK": 3.5, "r²SCAN": 3.36}}}, "agreement_of_the_functionals": {"all_give_the_reaction_with_the_elements_one_sign": true}, "bare_at_mid-gap_in_HSE06": [{"charge": "0", "net_spin_moment_mu_B": 1, "atoms": [{"atom": "Si177", "bonds_angstrom": {"C163": 1.895, "C161": 1.901, "C164": 1.902}, "bond_angles_degrees": [109.5, 110.6, 111.8], "iao_charge": 0.75, "iao_charge_in_the_clean_stack": 0.9}], "largest_move_of_a_host_atom_angstrom": {"within 5 Å": 0.02, "beyond": 0.01}, "hirshfeld_spins": {"Si177": 0.59}, "hyperfine_couplings_MHz": [{"atom": "Si177", "isotope": "Si-29", "isotropic": -592.8, "principal_values": [-737.1, -521.0, -520.4]}, {"atom": "C161", "isotope": "C-13", "isotropic": 28.4, "principal_values": [23.0, 23.3, 39.0]}, {"atom": "Si146", "isotope": "Si-29", "isotropic": -29.5, "principal_values": [-34.9, -27.2, -26.3]}, {"atom": "Si149", "isotope": "Si-29", "isotropic": -29.6, "principal_values": [-34.9, -27.3, -26.6]}], "localised_orbitals": [{"eV": 0.98, "spin": "up", "filling": 1.0, "share_on_the_near_atoms": 0.86, "largest_shares": {"Si177": 0.51, "C161": 0.08}}, {"eV": 3.31, "spin": "down", "filling": 0.0, "share_on_the_near_atoms": 0.78, "largest_shares": {"Si177": 0.43}}], "included_correction_for_periodic_images_eV": 0.0}], "passivated_in_HSE06": [{"charge": "0", "net_spin_moment_mu_B": 0, "atoms": [{"atom": "B284", "bonds_angstrom": {"C163": 1.636, "C164": 1.648, "C161": 1.65}, "bond_angles_degrees": [118.3, 119.1, 120.1], "iao_charge": 0.24}], "new_bonds_angstrom": {"C161–B284": 1.65, "C163–B284": 1.64, "C164–B284": 1.65}, "largest_move_of_a_host_atom_angstrom": {"within 5 Å": 0.17, "beyond": 0.04}, "localised_orbitals": [{"eV": 3.43, "spin": "both", "filling": 0.0, "share_on_the_near_atoms": 0.64, "largest_shares": {"B284": 0.26, "Si146": 0.05, "Si149": 0.04, "Si148": 0.04}}], "included_correction_for_periodic_images_eV": 0.0, "near_atoms_angstrom": {"B284": [0.0, 0.0, 0.0], "C163": [1.19, -1.1, -0.21], "C164": [0.37, 1.6, -0.16], "C161": [-1.57, -0.49, -0.08], "Si146": [-1.69, -0.5, -2.04], "Si149": [0.42, 1.72, -2.07], "Si148": [1.28, -1.2, -2.09], "Si179": [2.93, -0.64, 0.43], "Si176": [0.94, -2.88, 0.39], "Si174": [-2.96, 0.71, 0.41], "Si169": [-0.87, 2.93, 0.42], "Si180": [2.08, 2.25, 0.41], "Si173": [-2.1, -2.28, 0.53], "C132": [-1.28, 1.22, -2.69], "C130": [-0.42, -1.72, -2.69], "C135": [1.72, 0.52, -2.7], "C158": [-0.79, -3.44, -0.14]}}, {"charge": "−1", "net_spin_moment_mu_B": 1, "atoms": [{"atom": "B284", "bonds_angstrom": {"C163": 1.666, "C164": 1.681, "C161": 1.682}, "bond_angles_degrees": [119.1, 119.8, 120.8], "iao_charge": -0.05}], "new_bonds_angstrom": {"C161–B284": 1.68, "C163–B284": 1.67, "C164–B284": 1.68}, "largest_move_of_a_host_atom_angstrom": {"within 5 Å": 0.13, "beyond": 0.03}, "hirshfeld_spins": {"B284": 0.29, "Si146": 0.07, "Si149": 0.06, "Si148": 0.06}, "hyperfine_couplings_MHz": [{"atom": "B284", "isotope": "B-11", "isotropic": 43.2, "principal_values": [16.7, 16.8, 96.1]}, {"atom": "Si148", "isotope": "Si-29", "isotropic": -47.1, "principal_values": [-51.8, -45.4, -44.2]}, {"atom": "Si149", "isotope": "Si-29", "isotropic": -37.1, "principal_values": [-42.4, -35.0, -34.0]}, {"atom": "Si146", "isotope": "Si-29", "isotropic": -15.9, "principal_values": [-22.4, -13.1, -12.1]}], "localised_orbitals": [{"eV": 3.01, "spin": "up", "filling": 1.0, "share_on_the_near_atoms": 0.75, "largest_shares": {"B284": 0.31, "Si146": 0.06, "Si149": 0.05, "Si148": 0.05}}], "included_correction_for_periodic_images_eV": 0.08}, {"charge": "−2", "net_spin_moment_mu_B": 0, "atoms": [{"atom": "B284", "bonds_angstrom": {"C163": 1.694, "C164": 1.717, "C161": 1.718}, "bond_angles_degrees": [118.6, 119.2, 120.1], "iao_charge": -0.25}], "new_bonds_angstrom": {"C161–B284": 1.72, "C163–B284": 1.69, "C164–B284": 1.72}, "largest_move_of_a_host_atom_angstrom": {"within 5 Å": 0.21, "beyond": 0.04}, "localised_orbitals": [{"eV": 3.25, "spin": "both", "filling": 1.0, "share_on_the_near_atoms": 0.74, "largest_shares": {"B284": 0.25, "Si146": 0.08, "Si149": 0.06, "Si148": 0.05}}], "included_correction_for_periodic_images_eV": 0.29}], "charges_tried_and_not_held_with_the_passivant": {"r²SCAN": {"+2": "a hole lay in the stack's own filled states, wholly or in part", "+1": "a hole lay in the stack's own filled states, wholly or in part"}}, "run_times": ["r²SCAN relaxation in our DFT code, 5 runs (282 to 283 atoms): 42 to 131 s each on 16 vCPUs (AMD EPYC).", "search of the defect's forms with the learned potential PET-MAD, 2 runs (282 atoms): 247 to 389 s each on 16 vCPUs (AMD EPYC).", "r²SCAN single point with a search for lower states in our DFT code, 4 runs (282 to 283 atoms): 96 to 151 s each on 16 vCPUs (AMD EPYC).", "r²SCAN rough single points on the proposed forms in our DFT code, 4 runs (282 atoms): 16 to 182 s each on 16 vCPUs (AMD EPYC, Intel Xeon).", "HSE06 relaxation in our DFT code (283 atoms): 272 s on 16 vCPUs (AMD EPYC).", "HSE06 single point with a search for lower states in our DFT code, 4 runs (282 to 283 atoms): 31 to 36 s each on one H100.", "HSE06 relaxation in our DFT code, 3 runs (282 atoms): 15 to 24 s each on one H200.", "HSE06 single point with a search for lower states in our DFT code, 3 runs (282 atoms): 29 to 41 s each on one H200.", "HISS single point with a search for lower states in our DFT code, 4 runs (282 to 283 atoms): 46 to 56 s each on one H200.", "TASK single point with a search for lower states in our DFT code, 4 runs (282 to 283 atoms): 86 to 167 s each on 16 vCPUs (AMD EPYC).", "r²SCAN relaxation in our DFT code, 8 runs (282 atoms): 12 to 24 s each on one H100.", "r²SCAN single point with a search for lower states in our DFT code, 3 runs (282 atoms): 13 to 28 s each on one H100.", "HSE06 relaxation in our DFT code, 3 runs (282 atoms): 16 to 23 s each on one H100.", "HISS single point with a search for lower states in our DFT code, 3 runs (282 atoms): 48 to 63 s each on one H100.", "TASK single point with a search for lower states in our DFT code, 3 runs (282 atoms): 12 to 14 s each on one H100."]}